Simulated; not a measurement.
{"material": "Be on InAlAs₂(001)", "family": "semiconductors under one contact", "design": {"semiconductor": "InAlAs2", "face": "(001)", "contact": "Be"}, "name": "Be on InAlAs₂(001)", "semiconductor": "InAlAs2", "semiconductor_face": "(001)", "contact": "Be", "contact_structure": "hcp", "contact_space_group": "P6_3/mmc", "spin": "none, so any magnetic order is left out", "terminating_element": null, "segregated_element": null, "method": "Periodic cells of alternating semiconductor and contact, each with two interfaces and its own orientation of the contact, which takes the strain. The learned potential PET-MAD chose each cell's endings and arrangement. Our DFT code then relaxed all but the semiconductor's middle in r²SCAN (PAW, 480 eV). A barrier joins r²SCAN's Fermi level to the bulk's HSE06 band edges through the electrostatic potential in that middle, with spin–orbit coupling in the valence edge. It and the interface energy are means of the cell's two interfaces. The interface energy is against the bulk semiconductor and the strained contact, whose strain energy is the learned potential's, at the chemical potentials given, which are in the middle of any range that is left free, and against the pure element for any added atoms. That with no reservoir has each cell at the potentials that favour it least, of those that the two crystals allow with the difference between the two mixed elements held as given. A relaxation has settled once its forces are under 0.12 eV/Å and the next step promises under 0.03 eV, or once they are under 0.35 eV/Å and two steps have gained under 0.03 eV.", "check_against_measurements": {"summary": "The calculated electron barriers were compared with 84 published values, for cleanly laid metals and a few silicides on 16 semiconductors, and their difference between two semiconductors under one contact was 0.42 eV off (root mean square), or 0.38 eV without two partly finished cases. Diamond, SiC, GaN and ZnO were then set aside, as their barriers had been 0.6 to 1.2 eV off in separate checks of changing the contact, and on the other eleven it was 0.30 eV off, against 0.58 eV for predicting none, with barriers that were 0.16 eV too low on average, and nearly 0.4 eV on ZnS, ZnTe and CdTe. The difference between two contacts on one III–V crystal was worse than predicting none, and so was that between two nitrides or other such compounds on Si or Ge. On Ge, counting a later comparison, six of the seven contacts that were calculated under 0.35 eV measure 0.49 to 0.60. The ordered alloys, InAs, GaSb, AlSb, AlP, BP, BAs, BeTe, CdSe, the polar faces of CdS, compound contacts on any of these but Si and Ge, hole barriers, interface energies and the effect of changing the face are unchecked.", "properties": {"electron barrier": {"bar": "missed, with an error in a change of 0.42 eV, against a bar of 0.40 and 1.50 for predicting no change, once two partly finished cases are counted", "least_change_taken_as_resolved": "0.45 eV"}}, "failed": {"a barrier's change between two contacts on one III–V crystal": "an error in a change of 0.22 eV, against a bar of 0.40 and 0.17 for predicting no change", "a barrier's change between two nitrides or other such compounds on Si or Ge": "an error in a change of 0.36 eV, against a bar of 0.40 and 0.26 for predicting no change"}}, "notes": ["arsenic's chemical potential is against its layers as r²SCAN relaxed them, which lie much further apart than in grey arsenic", "every interface is clean and at 0 K; the search lets the outer 3 to 4 Å of each crystal mix, which for a reactive metal can take up most or all of the contact, as that may be only 11 Å thick", "the search is short and can miss the lowest arrangement, and the barriers have no image lowering or band bending", "the k-mesh is shifted to leave out the zone's centre, so states at a band's very edge aren't sampled; a negative barrier means that the Fermi level lies in the band, and its size is rough", "VASP supplied the band edges' small steps from the k-mesh to the true extrema, and the spin–orbit shift", "the two mixed elements' chemical potentials differ as the energies of formation of InAs and AlAs do, or as nearly as the contact allows", "InAlAs₂ is an ordered crystal, which stands for the alloy with equal parts"], "caution": "Some of these results are doubtful; see the notes after them.", "electron_barrier_eV": 0.35, "hole_barrier_eV": 1.01, "hse06_band_gap_eV": 1.36, "interface_energy_J_per_m2": 1.52, "interface_energy_with_no_reservoir_J_per_m2": 1.69, "values_are": "means over the cells", "cells_without_a_result": 0, "barrier_standard_error_eV": 0.1, "barrier_standard_error_is": "from the 0.14 eV by which such a contact's cells usually scatter", "chemical_potentials_against_the_elements_eV": {"In": -0.37, "Al": -0.85, "As": -0.37, "Be": 0.0}, "cells": [{"contact_face": "(0001)", "contact_strains_percent": [3.8, -0.1], "area_angstrom2": 69.1, "formula": "Al16As32Be120In20", "electron_barrier_eV": 0.37, "hole_barrier_eV": 0.99, "interface_energy_J_per_m2": 1.49, "k_mesh": [4, 4, 1], "largest_force_eV_per_angstrom": 0.055, "relaxation_settled": true, "thickest_mixed_layer_angstrom": 0.0, "contact_atoms": 120, "contact_atoms_over_3.6_angstrom_from_the_semiconductors": 90, "structure_from_the_learned_potential": {"lattice_angstrom": [[8.311, 0.0, 0.0], [0.0, 8.311, 0.0], [-1.999, 0.874, 40.682]], "species": ["Be", "Be", "Be", "Be", "Be", "Be", "Be", "Be", "Be", "Be", "Be", "Be", "Be", "Be", "Be", "Be", "Be", "Be", "Be", "Be", "Be", "Be", "Be", "Be", "Be", "Be", "Be", "Be", "Be", "Be", "In", "In", "In", "In", "As", "As", "As", "As", "Al", "Al", "Al", "Al", "As", "As", "As", "As", "In", "In", "In", "In", "As", "As", "As", "As", "Al", "Al", "Al", "Al", "As", "As", "As", "As", "In", "In", "In", "In", "As", "As", "As", "As", "Al", "Al", "Al", "Al", "As", "As", "As", "As", "In", "In", "In", "In", "As", "As", "As", "As", "Al", "Al", "Al", "Al", "As", "As", "As", "As", "In", "In", "In", "In", "Be", "Be", "Be", "Be", "Be", "Be", "Be", "Be", "Be", "Be", "Be", "Be", "Be", "Be", "Be", "Be", "Be", "Be", "Be", "Be", "Be", "Be", "Be", "Be", "Be", "Be", "Be", "Be", "Be", "Be", "Be", "Be", "Be", "Be", "Be", "Be", "Be", "Be", "Be", "Be", "Be", "Be", "Be", "Be", "Be", "Be", "Be", "Be", "Be", "Be", "Be", "Be", "Be", "Be", "Be", "Be", "Be", "Be", "Be", "Be", "Be", "Be", "Be", "Be", "Be", "Be", "Be", "Be", "Be", "Be", "Be", "Be", "Be", "Be", "Be", "Be", "Be", "Be", "Be", "Be", "Be", "Be", "Be", "Be", "Be", "Be", "Be", "Be", "Be", "Be"], "cartesian_positions_angstrom": [[0.494, 0.873, -14.29], [3.849, 5.869, -14.289], [6.048, 6.43, -14.275], [5.48, 4.218, -14.281], [2.712, 1.449, -14.272], [7.706, 4.763, -14.283], [1.607, 5.314, -14.27], [4.93, 1.99, -14.276], [7.15, 2.551, -14.27], [4.374, 8.094, -14.272], [1.052, 3.113, -14.27], [2.155, 7.553, -14.261], [3.265, 3.67, -14.262], [8.272, 6.973, -14.264], [6.579, 0.338, -14.253], [2.59, 6.261, -12.551], [1.396, 1.812, -12.528], [5.848, 2.948, -12.51], [6.437, 5.124, -12.481], [7.537, 1.26, -12.488], [4.764, 6.817, -12.488], [3.651, 2.394, -12.489], [7.01, 7.369, -12.462], [4.216, 4.598, -12.461], [0.328, 5.684, -12.469], [8.08, 3.496, -12.461], [0.885, 7.914, -12.428], [3.103, 0.169, -12.416], [5.301, 0.719, -12.429], [1.989, 4.037, -12.379], [1.904, 6.194, -10.253], [6.398, 2.048, -10.258], [2.262, 2.112, -10.26], [6.084, 6.334, -10.248], [0.143, 2.075, -8.636], [4.027, 6.246, -8.626], [4.296, 2.089, -8.617], [8.182, 6.241, -8.608], [0.011, 0.01, -7.245], [-0.0, 4.151, -7.252], [4.156, 8.319, -7.248], [4.167, 4.172, -7.25], [6.238, 0.001, -5.92], [6.24, 4.155, -5.913], [2.084, 0.002, -5.911], [2.083, 4.156, -5.923], [6.233, 6.233, -4.298], [6.233, 2.078, -4.298], [2.078, 6.233, -4.298], [2.078, 2.078, -4.298], [0.0, 6.233, -2.695], [0.0, 2.078, -2.695], [4.156, 6.233, -2.695], [4.156, 2.078, -2.695], [0.0, 0.0, -1.348], [0.0, 4.156, -1.348], [4.156, 8.311, -1.348], [4.156, 4.156, -1.348], [6.233, 0.0, 0.0], [6.233, 4.156, 0.0], [2.078, 0.0, 0.0], [2.078, 4.156, 0.0], [6.233, 6.233, 1.603], [6.233, 2.078, 1.603], [2.078, 6.233, 1.603], [2.078, 2.078, 1.603], [0.0, 6.233, 3.206], [0.0, 2.078, 3.206], [4.156, 6.233, 3.206], [4.156, 2.078, 3.206], [0.0, 0.0, 4.554], [0.0, 4.156, 4.554], [4.156, 8.311, 4.554], [4.156, 4.156, 4.554], [6.234, -0.019, 5.907], [6.233, 4.137, 5.907], [2.076, 0.003, 5.908], [2.076, 4.159, 5.906], [6.221, 2.055, 7.502], [2.077, 2.085, 7.501], [2.059, 6.237, 7.502], [6.236, 6.212, 7.501], [4.149, 6.222, 9.104], [8.306, 2.062, 9.113], [4.15, 2.062, 9.13], [8.304, 6.218, 9.141], [4.152, 4.155, 10.442], [4.144, 8.284, 10.452], [8.309, -0.003, 10.46], [8.296, 4.125, 10.462], [2.08, 4.005, 11.816], [6.221, 0.11, 11.818], [6.215, 4.261, 11.835], [2.071, 8.159, 11.837], [6.284, 6.381, 13.451], [2.17, 1.909, 13.454], [2.031, 6.036, 13.458], [6.058, 2.208, 13.458], [7.952, 6.194, 15.602], [4.058, 7.315, 15.612], [4.606, 1.204, 15.612], [0.72, 2.333, 15.645], [3.5, 5.101, 15.649], [7.383, 3.974, 15.662], [0.168, 0.113, 15.664], [1.264, 4.54, 15.672], [5.156, 3.442, 15.681], [6.278, 7.865, 15.683], [2.945, 2.917, 15.684], [2.392, 0.663, 15.7], [5.706, 5.609, 15.726], [6.851, 1.744, 15.739], [1.839, 6.795, 15.745], [4.42, 6.045, 17.464], [3.323, 1.613, 17.462], [1.105, 1.049, 17.47], [4.992, 8.243, 17.468], [8.307, 4.928, 17.471], [5.538, 2.152, 17.476], [1.662, 3.261, 17.478], [6.652, 6.583, 17.481], [2.212, 5.477, 17.48], [0.543, 7.145, 17.48], [6.108, 4.349, 17.482], [7.767, 2.711, 17.485], [3.883, 3.824, 17.484], [2.787, 7.701, 17.492], [7.208, 0.476, 17.497], [3.486, 5.093, 19.267], [1.272, 4.536, 19.27], [7.37, 3.981, 19.273], [5.156, 3.422, 19.27], [4.047, 7.304, 19.266], [1.829, 6.753, 19.272], [7.922, 6.197, 19.262], [5.703, 5.64, 19.27], [4.596, 1.209, 19.259], [2.379, 0.661, 19.27], [0.166, 0.104, 19.276], [6.261, 7.856, 19.271], [2.937, 2.875, 19.266], [0.723, 2.317, 19.269], [6.814, 1.764, 19.274], [2.216, 5.479, 21.053], [8.311, 4.924, 21.053], [6.096, 4.368, 21.053], [3.88, 3.816, 21.051], [2.772, 7.695, 21.052], [0.556, 7.138, 21.052], [6.651, 6.585, 21.052], [4.433, 6.032, 21.05], [3.326, 1.6, 21.05], [1.108, 1.045, 21.055], [7.203, 0.49, 21.057], [4.988, 8.248, 21.051], [1.664, 3.262, 21.052], [7.759, 2.706, 21.053], [5.542, 2.152, 21.052], [3.489, 5.087, 22.833], [1.271, 4.535, 22.836], [7.367, 3.979, 22.837], [5.15, 3.426, 22.833], [4.043, 7.303, 22.833], [1.826, 6.752, 22.834], [7.922, 6.196, 22.836], [5.704, 5.642, 22.833], [4.595, 1.209, 22.836], [2.38, 0.656, 22.837], [0.164, 0.101, 22.837], [6.259, 7.857, 22.837], [2.933, 2.871, 22.835], [0.716, 2.318, 22.835], [6.812, 1.763, 22.835], [2.215, 5.476, 24.611], [8.31, 4.922, 24.628], [6.093, 4.366, 24.615], [3.879, 3.812, 24.615], [2.776, 7.692, 24.616], [0.555, 7.141, 24.617], [6.65, 6.582, 24.617], [4.432, 6.031, 24.616], [3.323, 1.597, 24.623], [1.106, 1.048, 24.624], [7.205, 0.484, 24.618], [4.99, 8.249, 24.623], [1.66, 3.264, 24.618], [7.754, 2.704, 24.616], [5.535, 2.154, 24.617]]}, "structure_relaxed_in_r2scan": {"lattice_angstrom": [[8.311, 0.0, 0.0], [0.0, 8.311, 0.0], [-1.996, 0.87, 40.641]], "species": ["Be", "Be", "Be", "Be", "Be", "Be", "Be", "Be", "Be", "Be", "Be", "Be", "Be", "Be", "Be", "Be", "Be", "Be", "Be", "Be", "Be", "Be", "Be", "Be", "Be", "Be", "Be", "Be", "Be", "Be", "In", "In", "In", "In", "As", "As", "As", "As", "Al", "Al", "Al", "Al", "As", "As", "As", "As", "In", "In", "In", "In", "As", "As", "As", "As", "Al", "Al", "Al", "Al", "As", "As", "As", "As", "In", "In", "In", "In", "As", "As", "As", "As", "Al", "Al", "Al", "Al", "As", "As", "As", "As", "In", "In", "In", "In", "As", "As", "As", "As", "Al", "Al", "Al", "Al", "As", "As", "As", "As", "In", "In", "In", "In", "Be", "Be", "Be", "Be", "Be", "Be", "Be", "Be", "Be", "Be", "Be", "Be", "Be", "Be", "Be", "Be", "Be", "Be", "Be", "Be", "Be", "Be", "Be", "Be", "Be", "Be", "Be", "Be", "Be", "Be", "Be", "Be", "Be", "Be", "Be", "Be", "Be", "Be", "Be", "Be", "Be", "Be", "Be", "Be", "Be", "Be", "Be", "Be", "Be", "Be", "Be", "Be", "Be", "Be", "Be", "Be", "Be", "Be", "Be", "Be", "Be", "Be", "Be", "Be", "Be", "Be", "Be", "Be", "Be", "Be", "Be", "Be", "Be", "Be", "Be", "Be", "Be", "Be", "Be", "Be", "Be", "Be", "Be", "Be", "Be", "Be", "Be", "Be", "Be", "Be"], "cartesian_positions_angstrom": [[0.493, 0.871, -14.282], [3.851, 5.861, -14.284], [6.047, 6.432, -14.266], [5.475, 4.22, -14.269], [2.717, 1.445, -14.266], [7.709, 4.763, -14.267], [1.605, 5.317, -14.263], [4.934, 1.987, -14.271], [7.155, 2.548, -14.266], [4.373, 8.092, -14.258], [1.053, 3.115, -14.259], [2.152, 7.556, -14.257], [3.265, 3.665, -14.247], [8.271, 6.969, -14.259], [6.578, 0.341, -14.248], [2.596, 6.262, -12.568], [1.406, 1.811, -12.547], [5.859, 2.951, -12.516], [6.44, 5.125, -12.485], [7.546, 1.263, -12.489], [4.76, 6.813, -12.49], [3.665, 2.384, -12.49], [7.01, 7.379, -12.469], [4.218, 4.602, -12.452], [0.328, 5.694, -12.476], [8.082, 3.489, -12.451], [0.884, 7.917, -12.423], [3.1, 0.165, -12.409], [5.307, 0.714, -12.433], [1.998, 4.041, -12.372], [1.929, 6.189, -10.281], [6.35, 1.994, -10.278], [2.212, 2.104, -10.281], [6.105, 6.268, -10.271], [0.099, 2.07, -8.632], [4.047, 6.238, -8.632], [4.253, 2.083, -8.618], [8.206, 6.23, -8.615], [0.005, 0.001, -7.253], [-0.006, 4.147, -7.258], [4.15, 8.312, -7.258], [4.158, 4.164, -7.256], [6.232, 0.001, -5.9], [6.232, 4.156, -5.896], [2.079, 0.0, -5.894], [2.076, 4.155, -5.901], [6.233, 6.233, -4.298], [6.233, 2.078, -4.298], [2.078, 6.233, -4.298], [2.078, 2.078, -4.298], [0.0, 6.233, -2.695], [0.0, 2.078, -2.695], [4.156, 6.233, -2.695], [4.156, 2.078, -2.695], [0.0, 0.0, -1.348], [0.0, 4.156, -1.348], [4.156, 8.311, -1.348], [4.156, 4.156, -1.348], [6.233, 0.0, 0.0], [6.233, 4.156, 0.0], [2.078, 0.0, 0.0], [2.078, 4.156, 0.0], [6.233, 6.233, 1.603], [6.233, 2.078, 1.603], [2.078, 6.233, 1.603], [2.078, 2.078, 1.603], [0.0, 6.233, 3.206], [0.0, 2.078, 3.206], [4.156, 6.233, 3.206], [4.156, 2.078, 3.206], [0.0, 0.0, 4.554], [0.0, 4.156, 4.554], [4.156, 8.311, 4.554], [4.156, 4.156, 4.554], [6.233, -0.015, 5.91], [6.233, 4.14, 5.912], [2.076, 0.005, 5.912], [2.077, 4.161, 5.911], [6.227, 2.059, 7.514], [2.073, 2.084, 7.514], [2.068, 6.239, 7.514], [6.231, 6.216, 7.514], [4.15, 6.226, 9.108], [8.306, 2.068, 9.115], [4.149, 2.067, 9.118], [8.304, 6.223, 9.123], [4.148, 4.152, 10.471], [4.146, 8.296, 10.48], [8.305, -0.005, 10.482], [8.301, 4.14, 10.483], [2.075, 4.046, 11.846], [6.225, 0.088, 11.85], [6.218, 4.241, 11.853], [2.071, 8.2, 11.857], [6.245, 6.351, 13.502], [2.104, 1.948, 13.501], [2.066, 6.089, 13.509], [6.152, 2.192, 13.507], [7.949, 6.184, 15.621], [4.048, 7.3, 15.629], [4.588, 1.195, 15.641], [0.707, 2.316, 15.67], [3.498, 5.083, 15.67], [7.372, 3.97, 15.682], [0.167, 0.099, 15.685], [1.262, 4.525, 15.7], [5.147, 3.431, 15.699], [6.269, 7.856, 15.713], [2.947, 2.895, 15.721], [2.39, 0.644, 15.728], [5.691, 5.594, 15.765], [6.839, 1.731, 15.775], [1.825, 6.778, 15.79], [4.412, 6.041, 17.48], [3.32, 1.602, 17.485], [1.101, 1.038, 17.488], [4.986, 8.236, 17.482], [8.304, 4.92, 17.482], [5.524, 2.145, 17.492], [1.656, 3.249, 17.494], [6.646, 6.573, 17.496], [2.211, 5.461, 17.498], [0.534, 7.138, 17.496], [6.106, 4.336, 17.5], [7.757, 2.71, 17.496], [3.882, 3.819, 17.502], [2.786, 7.689, 17.508], [7.21, 0.464, 17.508], [3.49, 5.085, 19.27], [1.27, 4.527, 19.27], [7.371, 3.976, 19.273], [5.153, 3.419, 19.273], [4.048, 7.299, 19.268], [1.828, 6.747, 19.277], [7.925, 6.187, 19.264], [5.702, 5.632, 19.272], [4.597, 1.2, 19.265], [2.381, 0.653, 19.271], [0.166, 0.096, 19.277], [6.259, 7.853, 19.272], [2.936, 2.869, 19.271], [0.721, 2.31, 19.268], [6.816, 1.756, 19.275], [2.216, 5.469, 21.05], [8.309, 4.917, 21.05], [6.093, 4.359, 21.047], [3.877, 3.81, 21.048], [2.769, 7.688, 21.049], [0.552, 7.131, 21.047], [6.649, 6.577, 21.052], [4.431, 6.025, 21.045], [3.325, 1.592, 21.049], [1.106, 1.038, 21.05], [7.202, 0.483, 21.05], [4.984, 8.24, 21.048], [1.66, 3.253, 21.05], [7.757, 2.699, 21.047], [5.539, 2.144, 21.049], [3.49, 5.082, 22.826], [1.275, 4.528, 22.827], [7.369, 3.973, 22.826], [5.152, 3.418, 22.824], [4.043, 7.297, 22.822], [1.827, 6.745, 22.827], [7.923, 6.19, 22.825], [5.706, 5.636, 22.826], [4.597, 1.204, 22.827], [2.383, 0.65, 22.826], [0.166, 0.094, 22.828], [6.26, 7.851, 22.826], [2.934, 2.865, 22.825], [0.717, 2.312, 22.824], [6.814, 1.757, 22.827], [2.215, 5.466, 24.598], [8.312, 4.913, 24.61], [6.094, 4.359, 24.602], [3.877, 3.805, 24.6], [2.769, 7.687, 24.6], [0.556, 7.131, 24.599], [6.648, 6.575, 24.601], [4.434, 6.022, 24.6], [3.323, 1.588, 24.606], [1.109, 1.038, 24.606], [7.201, 0.478, 24.602], [4.991, 8.24, 24.606], [1.659, 3.256, 24.603], [7.754, 2.697, 24.599], [5.537, 2.144, 24.6]]}}, {"contact_face": "(10-11)", "contact_strains_percent": [4.9, 2.2], "area_angstrom2": 69.1, "formula": "Al16As36Be112In16", "electron_barrier_eV": 0.32, "hole_barrier_eV": 1.04, "interface_energy_J_per_m2": 1.56, "rough_electron_barriers_at_the_semiconductors_upper_and_lower_faces_from_the_field_in_its_middle_eV": [0.27, 0.37], "k_mesh": [4, 4, 1], "largest_force_eV_per_angstrom": 0.088, "relaxation_settled": true, "thickest_mixed_layer_angstrom": 0.0, "contact_atoms": 112, "contact_atoms_over_3.6_angstrom_from_the_semiconductors": 77, "structure_from_the_learned_potential": {"lattice_angstrom": [[-8.311, 0.0, 0.0], [-4.156, -8.311, 0.0], [-1.443, 3.246, 39.138]], "species": ["Be", "Be", "Be", "Be", "Be", "Be", "Be", "Be", "Be", "Be", "Be", "Be", "Be", "Be", "Be", "Be", "Be", "Be", "Be", "Be", "Be", "Be", "Be", "Be", "Be", "Be", "Be", "Be", "As", "As", "As", "As", "In", "In", "In", "In", "As", "As", "As", "As", "Al", "Al", "Al", "Al", "As", "As", "As", "As", "In", "In", "In", "In", "As", "As", "As", "As", "Al", "Al", "Al", "Al", "As", "As", "As", "As", "In", "In", "In", "In", "As", "As", "As", "As", "Al", "Al", "Al", "Al", "As", "As", "As", "As", "In", "In", "In", "In", "As", "As", "As", "As", "Al", "Al", "Al", "Al", "As", "As", "As", "As", "Be", "Be", "Be", "Be", "Be", "Be", "Be", "Be", "Be", "Be", "Be", "Be", "Be", "Be", "Be", "Be", "Be", "Be", "Be", "Be", "Be", "Be", "Be", "Be", "Be", "Be", "Be", "Be", "Be", "Be", "Be", "Be", "Be", "Be", "Be", "Be", "Be", "Be", "Be", "Be", "Be", "Be", "Be", "Be", "Be", "Be", "Be", "Be", "Be", "Be", "Be", "Be", "Be", "Be", "Be", "Be", "Be", "Be", "Be", "Be", "Be", "Be", "Be", "Be", "Be", "Be", "Be", "Be", "Be", "Be", "Be", "Be", "Be", "Be", "Be", "Be", "Be", "Be", "Be", "Be", "Be", "Be", "Be", "Be"], "cartesian_positions_angstrom": [[-8.385, -1.146, -15.499], [-4.23, -7.146, -15.5], [-8.395, -5.917, -15.493], [-4.24, -2.375, -15.494], [-8.38, -3.579, -15.495], [-4.224, -4.713, -15.494], [-8.38, -8.301, -15.457], [-6.137, -8.302, -15.218], [-10.296, -4.73, -15.218], [-6.14, -3.562, -15.216], [-1.981, -2.344, -15.165], [-6.137, -5.95, -15.165], [-6.135, -1.197, -15.138], [-10.29, -7.098, -15.137], [-7.453, -2.389, -13.801], [-3.296, -5.902, -13.801], [-7.422, -4.726, -13.784], [-3.266, -3.565, -13.786], [-3.286, -1.172, -13.755], [-7.442, -7.118, -13.756], [-11.557, -8.303, -13.735], [-5.15, -4.817, -13.528], [-9.306, -3.478, -13.528], [-0.994, -1.172, -13.505], [-5.148, -7.124, -13.508], [-9.343, -5.842, -13.467], [-5.185, -2.45, -13.466], [-9.311, -8.303, -13.455], [-6.387, -8.3, -11.994], [-2.237, -4.37, -11.952], [-6.388, -3.928, -11.948], [-6.443, 0.001, -11.72], [-2.0, -2.184, -10.329], [-6.155, -6.109, -10.321], [-10.377, -6.308, -10.118], [-6.226, -1.993, -10.11], [-8.229, -6.214, -8.649], [-4.071, -2.083, -8.651], [-4.171, -6.211, -8.587], [-8.334, -2.086, -8.585], [-8.312, -4.166, -7.241], [-4.154, -4.132, -7.242], [-8.28, -8.305, -7.284], [-0.018, 0.008, -7.241], [-10.388, -4.162, -5.91], [-6.232, -4.148, -5.911], [-10.372, -8.311, -5.943], [-6.238, -8.311, -5.905], [-10.389, -6.233, -4.298], [-6.233, -6.233, -4.298], [-6.233, -2.078, -4.298], [-2.078, -2.078, -4.298], [-8.311, -6.233, -2.695], [-4.156, -6.233, -2.695], [-4.156, -2.078, -2.695], [-8.311, -2.078, -2.695], [-8.311, -4.156, -1.348], [-4.156, -4.156, -1.348], [-8.311, -8.311, -1.348], [0.0, 0.0, -1.348], [-10.389, -4.156, 0.0], [-6.233, -4.156, 0.0], [-10.389, -8.311, 0.0], [-6.233, -8.311, 0.0], [-10.389, -6.233, 1.603], [-6.233, -6.233, 1.603], [-6.233, -2.078, 1.603], [-2.078, -2.078, 1.603], [-8.311, -6.233, 3.206], [-4.156, -6.233, 3.206], [-4.156, -2.078, 3.206], [-8.311, -2.078, 3.206], [-8.311, -4.156, 4.554], [-4.156, -4.156, 4.554], [-8.311, -8.311, 4.554], [0.0, 0.0, 4.554], [-10.39, -4.183, 5.93], [-6.233, -4.143, 5.895], [-10.389, -8.297, 5.932], [-6.233, -8.334, 5.895], [-6.238, -6.238, 7.439], [-2.095, -2.09, 7.496], [-6.248, -2.078, 7.5], [-10.373, -6.239, 7.568], [-4.217, -6.245, 9.089], [-8.329, -2.16, 9.117], [-4.168, -2.025, 9.121], [-8.229, -6.246, 9.138], [-8.299, -0.057, 10.372], [-4.132, -4.128, 10.384], [-8.265, -8.285, 10.535], [-8.264, -4.208, 10.536], [-10.44, -7.982, 11.733], [-10.43, -4.538, 11.749], [-1.98, -0.238, 11.88], [-6.134, -3.932, 11.88], [-11.282, -6.25, 13.197], [-7.269, -2.683, 13.436], [-3.117, -1.47, 13.445], [-7.262, -7.372, 13.45], [-7.258, -5.098, 13.456], [-3.113, -3.751, 13.506], [-7.27, -0.397, 13.513], [-5.037, -7.416, 13.661], [-5.021, -2.675, 13.669], [-5.034, -5.053, 13.666], [-0.868, -1.484, 13.672], [-9.204, -3.852, 13.674], [-5.051, -0.303, 13.676], [-9.078, -6.231, 13.753], [-6.291, -6.236, 15.099], [-10.437, -5.049, 15.108], [-10.435, -7.419, 15.108], [-6.282, -1.503, 15.115], [-2.128, -2.658, 15.116], [-6.301, -3.868, 15.157], [-2.147, -0.29, 15.158], [-4.022, -6.238, 15.361], [-4.064, -3.868, 15.419], [-8.221, -0.291, 15.42], [-8.202, -5.002, 15.443], [-8.199, -7.468, 15.448], [-8.192, -2.676, 15.458], [-4.036, -1.483, 15.461], [-5.344, -0.303, 16.831], [-5.345, -7.416, 16.82], [-9.503, -6.237, 16.809], [-5.349, -2.686, 16.827], [-1.193, -1.478, 16.828], [-5.343, -5.057, 16.821], [-9.5, -3.857, 16.833], [-3.091, -0.297, 17.157], [-11.4, -7.416, 17.126], [-7.231, -6.236, 17.148], [-3.084, -2.683, 17.148], [-7.24, -1.48, 17.147], [-3.088, -5.056, 17.126], [-7.247, -3.865, 17.156], [-4.388, -1.494, 18.522], [-0.231, -0.294, 18.527], [-8.542, -7.421, 18.526], [-4.385, -3.871, 18.531], [-8.543, -2.67, 18.523], [-4.384, -6.237, 18.521], [-8.542, -5.053, 18.526], [-2.128, -1.49, 18.856], [-6.288, -0.3, 18.846], [-6.286, -7.424, 18.851], [-2.133, -3.865, 18.848], [-6.284, -2.677, 18.854], [-10.444, -6.237, 18.843], [-6.286, -5.052, 18.851], [-3.432, -2.683, 20.229], [-7.587, -1.491, 20.228], [-3.431, -0.3, 20.229], [-3.427, -5.052, 20.242], [-7.587, -3.863, 20.227], [-11.741, -7.423, 20.229], [-7.587, -6.24, 20.226], [-9.488, -2.685, 20.56], [-5.33, -1.493, 20.549], [-1.174, -0.299, 20.55], [-9.487, -5.053, 20.552], [-5.33, -3.862, 20.555], [-9.488, -7.421, 20.557], [-5.329, -6.245, 20.553], [-2.475, -3.872, 21.951], [-6.634, -2.677, 21.931], [-2.474, -1.488, 21.924], [-10.786, -6.236, 21.949], [-6.625, -5.054, 21.925], [-6.629, -0.308, 21.925], [-6.634, -7.431, 21.932], [-8.526, -3.87, 22.255], [-4.369, -2.682, 22.26], [-8.526, -1.5, 22.248], [-8.526, -6.239, 22.254], [-4.371, -5.054, 22.258], [-4.37, -0.298, 22.248], [-4.369, -7.427, 22.259]]}, "structure_relaxed_in_r2scan": {"lattice_angstrom": [[-8.311, 0.0, 0.0], [-4.156, -8.311, 0.0], [-1.458, 3.246, 39.096]], "species": ["Be", "Be", "Be", "Be", "Be", "Be", "Be", "Be", "Be", "Be", "Be", "Be", "Be", "Be", "Be", "Be", "Be", "Be", "Be", "Be", "Be", "Be", "Be", "Be", "Be", "Be", "Be", "Be", "As", "As", "As", "As", "In", "In", "In", "In", "As", "As", "As", "As", "Al", "Al", "Al", "Al", "As", "As", "As", "As", "In", "In", "In", "In", "As", "As", "As", "As", "Al", "Al", "Al", "Al", "As", "As", "As", "As", "In", "In", "In", "In", "As", "As", "As", "As", "Al", "Al", "Al", "Al", "As", "As", "As", "As", "In", "In", "In", "In", "As", "As", "As", "As", "Al", "Al", "Al", "Al", "As", "As", "As", "As", "Be", "Be", "Be", "Be", "Be", "Be", "Be", "Be", "Be", "Be", "Be", "Be", "Be", "Be", "Be", "Be", "Be", "Be", "Be", "Be", "Be", "Be", "Be", "Be", "Be", "Be", "Be", "Be", "Be", "Be", "Be", "Be", "Be", "Be", "Be", "Be", "Be", "Be", "Be", "Be", "Be", "Be", "Be", "Be", "Be", "Be", "Be", "Be", "Be", "Be", "Be", "Be", "Be", "Be", "Be", "Be", "Be", "Be", "Be", "Be", "Be", "Be", "Be", "Be", "Be", "Be", "Be", "Be", "Be", "Be", "Be", "Be", "Be", "Be", "Be", "Be", "Be", "Be", "Be", "Be", "Be", "Be", "Be", "Be"], "cartesian_positions_angstrom": [[-8.387, -1.137, -15.489], [-4.233, -7.169, -15.485], [-8.408, -5.911, -15.483], [-4.256, -2.393, -15.488], [-8.383, -3.587, -15.482], [-4.227, -4.713, -15.489], [-8.384, -8.313, -15.446], [-6.136, -8.311, -15.199], [-10.298, -4.727, -15.201], [-6.134, -3.584, -15.202], [-1.976, -2.343, -15.136], [-6.136, -5.958, -15.132], [-6.141, -1.191, -15.108], [-10.289, -7.116, -15.105], [-7.468, -2.39, -13.822], [-3.315, -5.904, -13.828], [-7.426, -4.726, -13.817], [-3.277, -3.572, -13.821], [-3.304, -1.172, -13.785], [-7.46, -7.128, -13.795], [-11.554, -8.304, -13.728], [-5.151, -4.824, -13.538], [-9.296, -3.479, -13.53], [-1.0, -1.172, -13.512], [-5.154, -7.129, -13.508], [-9.354, -5.829, -13.48], [-5.194, -2.459, -13.48], [-9.308, -8.317, -13.462], [-6.409, -8.297, -11.996], [-2.261, -4.394, -11.972], [-6.416, -3.897, -11.968], [-6.434, 0.011, -11.696], [-1.979, -2.185, -10.355], [-6.144, -6.103, -10.353], [-10.381, -6.298, -10.108], [-6.218, -1.997, -10.111], [-8.222, -6.206, -8.645], [-4.06, -2.088, -8.649], [-4.182, -6.205, -8.574], [-8.331, -2.088, -8.574], [-8.309, -4.167, -7.244], [-4.152, -4.128, -7.245], [-8.283, -8.304, -7.3], [-0.015, 0.008, -7.248], [-10.387, -4.161, -5.894], [-6.231, -4.146, -5.894], [-10.372, -8.31, -5.927], [-6.24, -8.31, -5.895], [-10.389, -6.233, -4.298], [-6.233, -6.233, -4.298], [-6.233, -2.078, -4.298], [-2.078, -2.078, -4.298], [-8.311, -6.233, -2.695], [-4.156, -6.233, -2.695], [-4.156, -2.078, -2.695], [-8.311, -2.078, -2.695], [-8.311, -4.156, -1.348], [-4.156, -4.156, -1.348], [-8.311, -8.311, -1.348], [0.0, 0.0, -1.348], [-10.389, -4.156, 0.0], [-6.233, -4.156, 0.0], [-10.389, -8.311, 0.0], [-6.233, -8.311, 0.0], [-10.389, -6.233, 1.603], [-6.233, -6.233, 1.603], [-6.233, -2.078, 1.603], [-2.078, -2.078, 1.603], [-8.311, -6.233, 3.206], [-4.156, -6.233, 3.206], [-4.156, -2.078, 3.206], [-8.311, -2.078, 3.206], [-8.311, -4.156, 4.554], [-4.156, -4.156, 4.554], [-8.311, -8.311, 4.554], [0.0, 0.0, 4.554], [-10.394, -4.168, 5.922], [-6.233, -4.142, 5.893], [-10.396, -8.298, 5.919], [-6.232, -8.33, 5.893], [-6.229, -6.237, 7.456], [-2.096, -2.083, 7.518], [-6.266, -2.077, 7.512], [-10.41, -6.235, 7.563], [-4.226, -6.238, 9.13], [-8.337, -2.138, 9.138], [-4.188, -2.027, 9.114], [-8.264, -6.239, 9.093], [-8.28, -0.052, 10.451], [-4.138, -4.105, 10.43], [-8.265, -8.271, 10.494], [-8.273, -4.218, 10.512], [-10.382, -7.93, 11.743], [-10.418, -4.503, 11.735], [-2.031, -0.226, 11.869], [-6.186, -3.94, 11.874], [-11.258, -6.224, 13.215], [-7.263, -2.707, 13.485], [-3.104, -1.458, 13.475], [-7.241, -7.367, 13.494], [-7.251, -5.107, 13.491], [-3.092, -3.704, 13.518], [-7.244, -0.437, 13.508], [-5.009, -7.424, 13.689], [-4.997, -2.658, 13.697], [-5.013, -5.053, 13.689], [-0.838, -1.501, 13.695], [-9.19, -3.844, 13.724], [-5.034, -0.313, 13.732], [-9.055, -6.249, 13.827], [-6.275, -6.236, 15.095], [-10.434, -5.037, 15.109], [-10.427, -7.427, 15.111], [-6.273, -1.512, 15.112], [-2.113, -2.654, 15.112], [-6.289, -3.87, 15.16], [-2.127, -0.287, 15.162], [-3.986, -6.239, 15.36], [-4.054, -3.888, 15.418], [-8.208, -0.274, 15.412], [-8.185, -4.979, 15.456], [-8.187, -7.498, 15.457], [-8.167, -2.683, 15.475], [-4.016, -1.484, 15.473], [-5.333, -0.305, 16.826], [-5.338, -7.42, 16.802], [-9.499, -6.23, 16.785], [-5.346, -2.703, 16.809], [-1.194, -1.462, 16.81], [-5.343, -5.054, 16.804], [-9.493, -3.854, 16.824], [-3.076, -0.294, 17.155], [-11.379, -7.418, 17.126], [-7.207, -6.236, 17.148], [-3.064, -2.683, 17.145], [-7.22, -1.472, 17.138], [-3.073, -5.057, 17.121], [-7.231, -3.872, 17.159], [-4.393, -1.498, 18.496], [-0.225, -0.292, 18.515], [-8.538, -7.43, 18.504], [-4.379, -3.874, 18.52], [-8.55, -2.667, 18.494], [-4.391, -6.242, 18.494], [-8.541, -5.045, 18.506], [-2.129, -1.494, 18.848], [-6.284, -0.309, 18.839], [-6.282, -7.43, 18.853], [-2.126, -3.869, 18.851], [-6.28, -2.684, 18.855], [-10.441, -6.236, 18.84], [-6.286, -5.063, 18.843], [-3.438, -2.689, 20.205], [-7.591, -1.485, 20.202], [-3.429, -0.301, 20.213], [-3.434, -5.05, 20.224], [-7.588, -3.865, 20.211], [-11.746, -7.428, 20.209], [-7.59, -6.244, 20.201], [-9.49, -2.684, 20.558], [-5.34, -1.504, 20.538], [-1.18, -0.312, 20.541], [-9.494, -5.062, 20.542], [-5.332, -3.875, 20.554], [-9.485, -7.426, 20.558], [-5.34, -6.248, 20.548], [-2.489, -3.876, 21.946], [-6.652, -2.689, 21.913], [-2.488, -1.489, 21.906], [-10.8, -6.247, 21.938], [-6.636, -5.059, 21.91], [-6.64, -0.318, 21.908], [-6.65, -7.442, 21.92], [-8.534, -3.884, 22.255], [-4.382, -2.684, 22.26], [-8.546, -1.505, 22.233], [-8.539, -6.24, 22.25], [-4.39, -5.068, 22.238], [-4.381, -0.311, 22.237], [-4.379, -7.433, 22.259]]}}], "notes_on_the_results": {"notes": ["in cell 2 the two interfaces together are rich in the semiconductor's anions, as the search could choose among a face's endings and add atoms; a real contact with fewer to draw on could have another barrier", "the search could add or remove atoms at the chemical potentials given, as if from a reservoir, and the interface energy includes what that gained; had the two crystals been their only source, with pure elements left over or the alloy's proportions shifted, the same cells would give 1.69 J/m², or less if those elements reacted in turn", "along (001) this ordered alloy is a stack of pure planes, and the search tried only three of each face's four endings, so which parent compound's layer meets the contact, and a surplus of up to a plane, may come from that limit or from only a slight preference"]}, "run_times": ["structure search with the learned potential PET-MAD, 3 runs (174 to 188 atoms): 836 to 1,380 s each on 16 vCPUs (AMD EPYC).", "r²SCAN relaxation in our DFT code, 2 runs (180 to 188 atoms): 168 to 176 s each on 16 vCPUs (AMD EPYC).", "r²SCAN single point in our DFT code (188 atoms): 1,333 s on 16 vCPUs (AMD EPYC).", "r²SCAN single point in our DFT code (180 atoms): 157 s on 16 vCPUs (AMD EPYC)."]}